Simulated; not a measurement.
{"formula": "V4Cr3Fe", "space_group": "P4/mmm", "property": "optical response and colour of a metal", "method": {"name": "r²SCAN", "program": "dft", "known_error": "In our tests on 21 metals, its reflectance near 633 nm missed the measured one by 4 percentage points in the median, but by 19 to 28 in copper, TiN and AuAl₂, and in an earlier test by 38 in VN."}, "notes": ["The spectrum is that of independent particles, without local fields or spin–orbit coupling. The free electrons' damping isn't calculated, but taken as 0.1 eV. The transitions between bands are smeared by 0.1 eV, and their lifetimes, which would smooth peaks and dips, are left out.", "A reflectance is a flat surface's at normal incidence, and the colour is that of its mirror reflection in daylight. They and ε are means over polarisations. The film is free-standing and has that mean ε, and the sunlight is AM1.5G. The sphere is far smaller than the wavelength, and a value for a range is a mean over photon energy.", "These are the figures of the magnetic order that is given, and can change much with that order. The plasma energy and colour can be far off if the moments are false.", "The lowest plasmon is taken as the first energy at which ε₁ rises through zero with an ε₂ under 2, or under 5 if that zero is sharp. The strongest peak of energy loss can lie far higher. Over 8 eV ε₁ often grazes zero, so the plasmon can be many eV wide, and another zero could have counted. Its energy hasn't been tested against measurement.", "The remaining notes are on the crystal's structure and ground state.", "r²SCAN puts the magnetic metals Cr, Fe and Co too low in energy beside many of their compounds, so one that has been made can seem unstable, most of all where that element is among its competing phases.", "r²SCAN can give a metal moments that are too large, or that the real one lacks, and can choose the wrong order."], "structure": {"cell": {"a": 4.147, "c": 5.864}, "sites": [["V", "4i", 0, 0.5, 0.2496], ["Cr", "1a", 0, 0, 0], ["Cr", "1b", 0, 0, 0.5], ["Cr", "1c", 0.5, 0.5, 0], ["Fe", "1d", 0.5, 0.5, 0.5]], "relaxed_in": "r²SCAN", "starting_structure": "a calculated one from the Alexandria database"}, "values": {"unscreened_plasma_energy_of_free_electrons_eV": 4.85, "least_unscreened_plasma_energy_over_polarisations_eV": 4.74, "polarisation_of_plasmon_and_onset": "none, as they are those of the mean ε", "lowest_plasmon_eV": 10.4, "interband_onset_eV": null, "reflectance_percent": {"450 nm": 59, "550 nm": 53, "633 nm": 53, "650 nm": 53}, "permittivity_at_633_nm": {"ε1": 11, "ε2": 26}, "interband_ε2": {"0.5 eV": 56, "0.75 eV": 41, "1 eV": 34, "1.25 eV": 24, "1.5 eV": 21, "2 eV": 25, "3 eV": 29, "5 eV": 10}, "colour_CIELAB": {"L*": 78, "a*": 2, "b*": -4, "C*": 5}, "sunlight_absorbed_by_an_opaque_piece_percent": 42, "daylight_through_a_10_nm_film_percent": 16, "width_of_hyperbolic_range_eV": 0.0, "absorption_of_a_small_sphere_in_water_um2_per_um3": {"400 to 700 nm": 7.9, "700 to 1350 nm": 5.0}, "mean_interband_ε2_from_800_to_2500_nm": 34}, "ground_state": {"method": "r²SCAN", "program": "dft", "energy_above_hull_meV_per_atom": 4, "magnetic_order": "ferrimagnetic"}, "notes_on_the_results": {"notes": ["The free electrons' plasma energy is 4.85 eV (4.7 across c and 5.0 along c). The mean ε₁ first rises through zero at 1.31 eV, but with an ε₂ of 24 that is too damped to count as a plasmon. The lowest zero that is sharp, or has little loss, is the plasmon at 10.40 eV.", "Up to 8 eV, the mean ε₂ of the transitions between bands has local peaks of 32 at 2.8 eV and 4.4 at 7.4 eV. It is already over 1 at 0.3 eV, the lowest energy that is looked at, so no onset is given. A clear window, in which it stays under 1 just above the plasmon, is looked for only where the plasmon lies under 5 eV.", "The absorption of a small sphere of it in water has no strong, clear peak between 0.5 and 5 eV, but rises to 31 μm² per μm³ by 5 eV. The sphere's plasmon needs ε₁ near −3.5 and a small ε₂.", "From 3.12 eV to 3.19 eV, ε₁ is negative for one polarisation and positive for another. But to count as hyperbolic it has to be larger in size than ε₂ in both, and no such range is 0.05 eV wide. Within that stretch it comes nearest at 3.16 eV, where ε is −0.54 + 28i across c and 0.51 + 29i along c."]}, "run_times": {"this_property": ["r²SCAN single point with independent-particle optics (8 atoms, 864 k-points, 73 empty bands, k·p interpolation between the k-points, spin-polarised): 25 min on 4 vCPUs (AMD EPYC)."]}}